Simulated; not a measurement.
{"formula": "Mg3Cd", "space_group": "P6_3/mmc", "property": "sound speeds, the Debye temperature, and rough estimates of the thermal conductivity", "method": {"name": "Christoffel's equation for sound, starting from the crystal as relaxed in LAK", "program": "VASP 6.6.1", "run_in": "LAK", "by_quantity": ["Debye temperature, longitudinal speed of sound, transverse speed of sound: LAK, from the elastic constants"], "in_general": "The elastic constants, from strained cells in the ground state's own method, give the speeds and the Debye temperature. Cahill's model gives the conductivity of a glass, and Slack's formula a rough one for the crystal, with no scattering calculated and the anharmonicity guessed from Poisson's ratio. In our test on 51 measured crystals, with r²SCAN's elastic constants, Slack's was typically off by a factor of 2.6, either way. The ground state's own program gives the stresses. Our own scripts fit the elastic constants to them, and apply the published formulas."}, "structure": {"cell": {"a": 6.303, "c": 5.1}, "sites": [["Mg", "6h", 0.833, 0.666, 0.25], ["Cd", "2c", "1/3", "2/3", 0.25]], "relaxed_in": "LAK", "starting_structure": "a calculated one from the Materials Project"}, "values": {"longitudinal_sound_speed_of_a_polycrystal_in_km/s": 4.69, "shear_sound_speed_of_a_polycrystal_in_km/s": 2.68, "Debye_mean_of_the_sound_speeds_in_km/s": 2.98, "highest_sound_speed_in_any_direction_in_km/s": 4.73, "lowest_sound_speed_in_any_direction_in_km/s": 2.52, "acoustic_impedance_of_a_polycrystal_in_MRayl": 16.4, "Debye_temperature_from_the_elastic_constants_in_K": 317, "least_lattice_thermal_conductivity_at_300_K_by_Cahill's_model_in_W/(m_K)": 0.67, "lattice_thermal_conductivity_at_300_K_by_Slack's_formula_in_W/(m_K)": null}, "notes_on_the_results": {"notes": ["Sound, from the elastic constants by VASP's LAK: in a polycrystal 4.69 km/s lengthwise and 2.68 in shear, from a bulk modulus of 43.4 GPa, a shear modulus of 25.3 GPa and a density of 3.51 g/cm³. Its acoustic impedance is 16.4 MRayl.", "The three waves' speeds in km/s are 4.66, 2.81 and 2.52 along a; 4.67, 2.81 and 2.81 along c. Over all directions they range from 2.52 to 4.73.", "Debye temperature: 317 K, from a mean speed of 2.98 km/s, which is over the single crystal's directions and weights the slowest waves most.", "Cahill's model gives 0.67 W/(m K) at 300 K for the conductivity that its lattice would have as a glass, which is roughly the least that it could have.", "In LAK it is a metal, whose electrons carry and scatter heat, so Slack's estimate is left out."]}, "run_times": {"this_calculation": ["The learned potential PET-OMat, finite-difference Hessian to precondition DFT's relaxation, 4 runs (8 atoms): 8 to 9 s each on 4 vCPUs (AMD EPYC), summing to 34 s.", "VASP, LAK relaxation in a fixed cell for the elastic constants, 2 runs (8 atoms, 1,573 k-points, 2 steps): 2.2 to 2.6 min each on 16 vCPUs (Intel Xeon).", "VASP, LAK relaxation in a fixed cell for the elastic constants, 2 runs (8 atoms, 1,573 k-points): 8.4 min (4 steps) and 10 min (3 steps) on 32 vCPUs.", "Together these used 11 vCPU-hours."]}}